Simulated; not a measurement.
{"formula": "BaAuIn2Al", "space_group": "I4mm", "property": "Bader charges", "method": {"name": "r²SCAN, with Bader's analysis of the density", "program": "our DFT code", "known_error": "In our tests on over 100 crystals, our DFT code's and VASP's mean charges of an element differed by 0.01 e in the median, and by about 0.3 e at most, in perchlorates, where our DFT code's match a calculation with all the electrons."}, "notes": ["A Bader charge is not an oxidation state: in a salt it's usually smaller, and in an alloy it also counts how the atoms share the space.", "Our own script averages the atoms' charges, and gives any maximum of the density on a bond between two like atoms of a non-metal or metalloid to those atoms.", "Electrons between the atoms, as in an electride, count as an atom's unless the density has a maximum there.", "The values leave out spin–orbit coupling."], "values": {"mean_charges_e": {"Ba": 1.26, "Au": -1.49, "In": -0.16, "Al": 0.54}, "mean_basin_volumes_Å3": {"Ba": 27.2, "Au": 31.7, "In": 26.7, "Al": 18.1}}, "structure": {"cell": {"a": 4.713, "c": 11.73}, "sites": [["Ba", "2a", 0, 0, 0], ["Au", "2a", 0, 0, 0.392], ["In", "4b", 0, 0.5, 0.2512], ["Al", "2a", 0, 0, 0.6078]], "relaxed_in": "r²SCAN", "starting_structure": "a calculated one from the Open Quantum Materials Database"}, "ground_state": {"method": "r²SCAN", "program": "our DFT code", "energy_above_hull_meV_per_atom": 45, "magnetic_order": "none"}, "run_times": {"this_property": ["Our DFT code, r²SCAN single point with Bader charges (5 atoms, 864 k-points): 21 s on 4 vCPUs (AMD EPYC)."]}}